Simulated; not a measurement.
{"formula": "SrTcO3", "space_group": "Pnma", "property": "electric field gradients and quadrupole couplings", "method": {"name": "r²SCAN", "program": "dft", "known_error": "In our tests on 74 crystals, none a known magnet or with a U, 83 quadrupole couplings lay typically 10% from the measured ones, but small ones can be far off, and in four salts with nearly degenerate d orbitals Fe's Mössbauer splittings were mostly 1.6 to 3 times too large."}, "notes": ["The gradients are for atoms at rest. Vzz is the tensor's principal value of largest size. A coupling is the size of eQVzz/h, for the isotope's tabulated quadrupole moment Q (Stone, IAEA, INDC(NDS)-0833, 2021). A site's number counts its element's sites in the structure's order.", "The gradients are those of the magnetic state, whose order, uneven filling of the orbitals or slight distortion can give a site a gradient or an asymmetry that the structure's symmetry forbids. Where it makes a site's atoms differ, the largest is given. An NQR line leaves out the hyperfine field of that order, which would split it.", "The remaining notes are on the crystal's structure and ground state.", "r²SCAN can choose the wrong magnetic order, or give one to a crystal that really has none."], "caution": "The crystal's structure or ground state is in some doubt; see the notes after the results.", "structure": {"cell": {"a": 5.58, "b": 7.903, "c": 5.611}, "sites": [["Sr", "4c", 0.0148, 0.25, 0.4976], ["Tc", "4a", 0, 0, 0], ["O", "4c", 0.4962, 0.25, 0.5498], ["O", "8d", 0.2283, 0.5258, 0.7284]], "relaxed_in": "r²SCAN", "starting_structure": "a calculated one from the Materials Project"}, "values": {"sites": {"Sr": {"Vzz_1e21_V_per_m2": -3.22, "asymmetry": 0.67, "isotope": "87Sr", "quadrupole_coupling_size_MHz": 23.7, "highest_NQR_line_MHz": 3.8}, "Tc": {"Vzz_1e21_V_per_m2": 0.34, "asymmetry": 0.44, "isotope": "99Tc", "quadrupole_coupling_size_MHz": 1.08, "highest_NQR_line_MHz": 0.176}, "O1": {"Vzz_1e21_V_per_m2": 7.61, "asymmetry": 0.1, "Vzz_axis": "along b (towards a neighbouring Tc)", "isotope": "17O", "quadrupole_coupling_size_MHz": 4.71, "highest_NQR_line_MHz": 1.41}, "O2": {"Vzz_1e21_V_per_m2": 7.62, "asymmetry": 0.08, "Vzz_axis": "towards a neighbouring Tc", "isotope": "17O", "quadrupole_coupling_size_MHz": 4.72, "highest_NQR_line_MHz": 1.41}}}, "ground_state": {"method": "r²SCAN", "program": "dft", "energy_above_hull_meV_per_atom": 0, "magnetic_order": "antiferromagnetic"}, "notes_on_the_results": {"notes": ["By Löwdin's projections, O1's p orbital along the axis of Vzz holds 1.53 electrons, and the two across it 1.72 each on average; O2's p orbital along the axis of Vzz holds 1.53 electrons, and the two across it 1.73 each on average. These counts move charge from anions to cations, so they compare only between sites with like neighbours, and to about 0.03 electron. In our tests an imbalance of under 0.2 electron followed the gradient poorly.", "The remaining notes are on the crystal's structure and ground state.", "Without a U, the gap in r²SCAN of a compound with moments on an open d shell can be several times too narrow."]}, "run_times": {"this_property": ["r²SCAN single point with electric field gradients (20 atoms, 150 k-points, spin-polarised): 18 s on 16 vCPUs (AMD EPYC).", "r²SCAN single point (20 atoms, 150 k-points, spin-polarised): 32 s on 16 vCPUs (AMD EPYC).", "Together these used 13 vCPU-minutes."]}}